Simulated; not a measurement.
{"formula": "Pb2YbSbO6", "space_group": "C2/m", "property": "Mössbauer parameters", "of": {"nucleus": "121Sb"}, "method": {"name": "r²SCAN", "program": "dft", "known_error": "In our tests its isomer shifts missed 16 measured ones by 0.5 mm/s on average, and its quadrupole couplings missed 83 measured ones of various elements, three of them Sb's, by 10% in the median."}, "notes": ["The parameters are for atoms at rest. Velocities are for the γ ray of 37.13 keV. The coupling is eQVzz, for the ground level's tabulated quadrupole moment Q of −543 mb (Stone, IAEA, INDC(NDS)-0833, 2021).", "The hyperfine field rests on the calculated magnetic order, leaves out its orbital and dipolar parts, and isn't given as a value. At Sb in Pd₂MnSb it was 15% too large (Phys. Rev. C 13, OSTI 7362589).", "The isomer shift is against InSb, from the density at the nucleus by a straight line that is fitted to the measured shifts of 16 sites. In our tests that line put InSb itself at +0.47 mm/s, and not at zero. How well it ranks similar crystals hasn't been tested.", "Spin–orbit coupling is left out, which can move the gradients at and beside Pb, Yb and Sb. In our tests it moved some heavy elements' by next to nothing, and Bi's in Bi₂Se₃ by over half.", "The gradients are those of the magnetic state, whose order, uneven filling of the orbitals or slight distortion can give a site a gradient or an asymmetry that the structure's symmetry forbids.", "The remaining notes are on the crystal's structure and ground state.", "r²SCAN binds trivalent Yb too weakly, by about 0.6 eV for each Yb atom beyond its usual error, and divalent YbCl₂ by 0.4, in our tests against measurement. It also puts Yb's filled 4f levels too high, which narrows the gap of a compound of divalent Yb or closes it.", "Beside the open 4f shell of trivalent Ce, Eu or Yb, the gap in r²SCAN usually opens at the 4f levels, and was 4 to 8 times too narrow in our tests on five oxides.", "With spin–orbit coupling a gap in r²SCAN is usually too narrow, so it needn't be nearer the real one than the gap without.", "r²SCAN can choose the wrong magnetic order, or give one to a crystal that really has none."], "caution": "The crystal's structure or ground state is in some doubt; see the notes after the results.", "structure": {"cell": {"a": 9.981, "b": 5.833, "c": 5.9, "beta": 124.92}, "sites": [["Pb", "4i", 0.2461, 0, 0.7254], ["Yb", "2a", 0, 0, 0], ["Sb", "2d", 0, 0.5, 0.5], ["O", "4i", 0.2645, 0, 0.1955], ["O", "8j", 0.0451, 0.2597, 0.3107]], "relaxed_in": "r²SCAN", "starting_structure": "a guess, made by putting other elements into another crystal's structure, and relaxing or resizing it with learned potentials"}, "values": {"sites": {"Sb": {"isomer_shift_mm_per_s": 8.32, "quadrupole_coupling_mm_per_s": 1.75, "Vzz_1e21_V_per_m2": -4.0, "asymmetry": 0.22, "Vzz_axis": "towards a neighbouring O", "contact_hyperfine_field_T": null}}}, "ground_state": {"method": "r²SCAN", "program": "dft", "energy_above_hull_meV_per_atom": 19, "magnetic_order": "ferromagnetic", "kind_of_order_is_decided_in_this_method": false}, "notes_on_the_results": {"notes": ["At Sb the calculation gives a contact hyperfine field of −0.9 T, counted as positive along the crystal's net spin moment.", "By Löwdin's projections, Sb's valence shell holds 0.98 s and 1.79 p electrons, of which the p orbital along the axis of Vzz holds 0.60 electrons, and the two across it 0.59 each on average. These counts move charge from anions to cations, so they compare only between sites with like neighbours, and to about 0.03 electron. In our tests an imbalance of under 0.2 electron followed the gradient poorly. In a few test crystals an s electron was worth about −19 mm/s of shift, and a p electron +1.", "The remaining notes are on the crystal's structure and ground state.", "Another structure of this formula, one built by analogy with a form of Pb₂TmSbO₆, in space group C2/c, lies 6 meV per atom below the crystal.", "The magnetic order is undecided, since the lowest states are too close to rank with confidence.", "The gap depends on the order: in r²SCAN and on the same k-points, another state, with opposed spins and no net moment, has a gap that is 0.06 eV wider."]}, "run_times": {"this_property": ["r²SCAN single point with electric field gradients (10 atoms, 300 k-points, spin-polarised): 55 s on 16 vCPUs (Intel Xeon).", "r²SCAN single point (10 atoms, 300 k-points, spin-polarised): 72 s on 16 vCPUs (Intel Xeon).", "Together these used 34 vCPU-minutes."]}}